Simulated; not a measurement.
{"formula": "ZrCuSn", "space_group": "Pnma", "property": "Bader charges", "method": {"name": "r²SCAN, with Bader's analysis of the density", "program": "our DFT code", "known_error": "In our tests on over 100 crystals, our DFT code's and VASP's mean charges of an element differed by 0.01 e in the median, and by about 0.3 e at most, in perchlorates, where our DFT code's match a calculation with all the electrons."}, "notes": ["A Bader charge is not an oxidation state: in a salt it's usually smaller, and in an alloy it also counts how the atoms share the space.", "Our own script averages the atoms' charges, and gives any maximum of the density on a bond between two like atoms of a non-metal or metalloid to those atoms.", "Electrons between the atoms, as in an electride, count as an atom's unless the density has a maximum there.", "The values leave out spin–orbit coupling."], "caution": "The crystal's structure or ground state is in some doubt; see the notes after the results.", "structure": {"cell": {"a": 6.693, "b": 4.332, "c": 7.711}, "sites": [["Zr", "4c", 0.0006, 0.25, 0.2129], ["Cu", "4c", 0.3065, 0.25, 0.9129], ["Sn", "4c", 0.2191, 0.25, 0.5871]], "relaxed_in": "r²SCAN", "starting_structure": "a calculated one from the Materials Project"}, "values": {"mean_charges_e": {"Zr": 1.35, "Cu": -0.56, "Sn": -0.78}, "mean_basin_volumes_Å3": {"Zr": 16.2, "Cu": 15.8, "Sn": 23.9}}, "ground_state": {"method": "r²SCAN", "program": "our DFT code", "energy_above_hull_meV_per_atom": 0, "magnetic_order": "none"}, "notes_on_the_results": {"notes": ["The remaining notes are on the crystal's structure and ground state.", "Learned potentials relaxed some other structures of this formula and put them higher, and DFT didn't calculate them, so one may still be lower."]}, "run_times": {"this_property": ["Our DFT code, r²SCAN single point with Bader charges (12 atoms, 400 k-points): 15 s on 16 vCPUs (AMD EPYC)."]}}